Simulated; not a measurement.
{"formula": "ScFeRh2Sb2", "space_group": "Pmn2_1", "property": "Bader charges", "method": {"name": "r²SCAN, with Bader's analysis of the density", "program": "our DFT code", "known_error": "In our tests on over 100 crystals, our DFT code's and VASP's mean charges of an element differed by 0.01 e in the median, and by about 0.3 e at most, in perchlorates, where our DFT code's match a calculation with all the electrons."}, "notes": ["Sites are numbered by element in the order of the structure's list, and are given only where an element's atoms differ by 0.05 e or more.", "A Bader charge is not an oxidation state: in a salt it's usually smaller, and in an alloy it also counts how the atoms share the space.", "Our own script averages the atoms' charges, and gives any maximum of the density on a bond between two like atoms of a non-metal or metalloid to those atoms.", "Electrons between the atoms, as in an electride, count as an atom's unless the density has a maximum there.", "The values leave out spin–orbit coupling.", "The remaining notes are on the crystal's structure and ground state.", "r²SCAN puts the magnetic metals Cr, Fe and Co too low in energy beside many of their compounds, so one that has been made can seem unstable, most of all where that element is among its competing phases.", "r²SCAN can give a metal moments that are too large, or that the real one lacks, and can choose the wrong order."], "structure": {"cell": {"a": 4.394, "b": 8.581, "c": 6.176}, "sites": [["Sc", "2a", 0, 0.1244, 0], ["Fe", "2a", 0, 0.621, 0.0096], ["Rh", "2a", 0, 0.387, 0.2695], ["Rh", "2a", 0, 0.8598, 0.2467], ["Sb", "2a", 0, 0.1263, 0.4985], ["Sb", "2a", 0, 0.6262, 0.5295]], "relaxed_in": "r²SCAN", "starting_structure": "a calculated one from the Open Quantum Materials Database"}, "values": {"mean_charges_e": {"Sc": 1.59, "Fe": 0.69, "Rh": -1.07, "Sb": -0.06}, "charges_of_unlike_sites_e": {"Rh1": -0.96, "Rh2": -1.18, "Sb1": -0.17, "Sb2": 0.05}, "mean_basin_volumes_Å3": {"Sc": 11.1, "Fe": 13.3, "Rh": 21.2, "Sb": 24.8}}, "ground_state": {"method": "r²SCAN", "program": "our DFT code", "energy_above_hull_meV_per_atom": 48, "magnetic_order": "ferromagnetic"}, "run_times": {"this_property": ["Our DFT code, r²SCAN single point with Bader charges (12 atoms, 384 k-points, spin-polarised): 80 s on 16 vCPUs (Intel Xeon)."]}}